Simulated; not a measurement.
{"formula": "YCoRuGa2", "space_group": "I-4m2", "property": "orbital make-up of the electronic states", "method": {"name": "r²SCAN, with Löwdin's projections of the states", "program": "our DFT code", "known_error": "In our tests on 61 crystals, our DFT code and VASP agreed within 0.05 eV on a centre and 1 point on a share nine times in ten, but another choice of orbitals often changes a share by 10 to 60% of itself, and typically moves a centre by 0.1 eV, or by 0.3 for an early metal's d and 0.7 for a metal's p."}, "notes": ["Our DFT code projects the states on free atoms' orbitals, made orthogonal by Löwdin's method, and our own script averages over energy, so counts and shares are approximate.", "A shell's centre is the mean energy of the middle 80% of its filled states, over all its element's atoms, and its marks are the means around their 10% and 90% points. Its count includes its share of the bonds, so a formally empty shell has one too.", "Energies are from the Fermi level, and states are counted down to −12 eV, or −17 for Y 4d, Ga 4s and Ga 4p. A shell may have gaps between its marks, so its centre is a mean and needn't be a level. Weight in a distant band can pull a mark far out, and the centre too.", "Densities of states are of both spins, and are converged to about 5%, except beside narrow peaks and in dips. Those at the Fermi level are averaged over about 0.1 eV, so beside a steep edge they take in its tail.", "The rest of the states lies in shells that aren't named, such as most elements' outer s, or in no orbital, as between the atoms. Most metals' empty p shells aren't projected on, so their neighbours' counts and shares take in part of that weight.", "The d shell of Y is wide enough to take in part of the neighbours' states, so its weight in the filled states and at the Fermi level can be too high.", "The remaining notes are on the crystal's structure and ground state.", "r²SCAN puts the magnetic metals Cr, Fe and Co too low in energy beside many of their compounds, so one that has been made can seem unstable, most of all where that element is among its competing phases."], "caution": "The crystal's structure or ground state is in some doubt; see the notes after the results.", "structure": {"cell": {"a": 4.218, "c": 9.573}, "sites": [["Y", "2a", 0, 0, 0], ["Co", "2c", 0, 0.5, 0.25], ["Ru", "2d", 0, 0.5, 0.75], ["Ga", "4e", 0, 0, 0.3669]], "relaxed_in": "r²SCAN", "starting_structure": "a calculated one from the Alexandria database"}, "values": {"filled_shells": {"Y 4d": {"electrons_per_atom": 1.8, "centre_eV": -2.4, "lower_mark_eV": -6.7, "upper_mark_eV": -0.4}, "Co 3d": {"electrons_per_atom": 7.9, "centre_eV": -1.23, "lower_mark_eV": -2.7, "upper_mark_eV": -0.4}, "Ru 4d": {"electrons_per_atom": 7.5, "centre_eV": -2.01, "lower_mark_eV": -4.0, "upper_mark_eV": -0.6}, "Ga 4s": {"electrons_per_atom": 1.1, "centre_eV": -6.84, "lower_mark_eV": -8.5, "upper_mark_eV": -3.2}, "Ga 4p": {"electrons_per_atom": 2.3, "centre_eV": -2.7, "lower_mark_eV": -5.8, "upper_mark_eV": -0.6}}, "states_at_the_fermi_level_per_eV_per_atom": 0.38, "mean_states_per_eV_per_atom_in_ranges_from_the_fermi_level": {"−1.5 to 0 eV": 1.34, "−0.3 to 0 eV": 0.9, "0 to 0.3 eV": 0.44, "0 to 1.5 eV": 0.53}, "shares_at_the_fermi_level_percent": {"Co 3d": 36, "Ga 4p": 24, "Ru 4d": 20, "Y 4d": 14, "Ga 4s": 1, "the rest": 4}, "states_at_the_fermi_level_per_eV_per_atom_of_its_element": {"Y 4d": 0.27, "Co 3d": 0.69, "Ru 4d": 0.39, "Ga 4s": 0.012, "Ga 4p": 0.23}}, "ground_state": {"method": "r²SCAN", "program": "our DFT code", "energy_above_hull_meV_per_atom": 119, "magnetic_order": "ferrimagnetic"}, "notes_on_the_results": {"notes": ["Within 1.5 eV of the Fermi level the density of states, per eV and atom and averaged over about 0.1 eV, is highest (1.81) at −0.60 eV. It stays above half of that from −1.63 to −0.12 eV, which reaches beyond those 1.5 eV. Within 1.5 eV of the Fermi level it is lowest (0.34) at +0.05 eV.", "The remaining notes are on the crystal's structure and ground state.", "DFT often gives a metal weak moments that the real one lacks, so this one's may not be real."]}, "run_times": {"this_property": ["Our DFT code, r²SCAN single point with density of states (5 atoms, 9×9×9 k-mesh, 17×17×17 k-mesh for the density of states, spin-polarised): 38 s on 16 vCPUs (AMD EPYC)."]}}